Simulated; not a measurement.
{"formula": "Ca2Mn2O2SeS", "space_group": "Cm", "property": "electric field gradients and quadrupole couplings", "method": {"name": "r²SCAN", "program": "dft", "known_error": "In our tests on 74 crystals, none a known magnet or with a U, 83 quadrupole couplings lay typically 10% from the measured ones, but small ones can be far off, and in four salts with nearly degenerate d orbitals Fe's Mössbauer splittings were mostly 1.6 to 3 times too large."}, "notes": ["The gradients are for atoms at rest. Vzz is the tensor's principal value of largest size. A coupling is the size of eQVzz/h, for the isotope's tabulated quadrupole moment Q (Stone, IAEA, INDC(NDS)-0833, 2021). A site's number counts its element's sites in the structure's order.", "The gradients are those of the magnetic state, whose order, uneven filling of the orbitals or slight distortion can give a site a gradient or an asymmetry that the structure's symmetry forbids. Where it makes a site's atoms differ, the largest is given. An NQR line leaves out the hyperfine field of that order, which would split it.", "The remaining notes are on the crystal's structure and ground state.", "r²SCAN can choose the wrong magnetic order, or give one to a crystal that really has none."], "caution": "Some of these results are doubtful; see the notes after them.", "structure": {"cell": {"a": 13.447, "b": 3.821, "c": 5.857, "beta": 89.86}, "sites": [["Ca", "2a", 0, 0, 0], ["Ca", "2a", 0.3273, 0, 0.4977], ["Mn", "2a", 0.6029, 0, 0.596], ["Mn", "2a", 0.711, 0, 0.115], ["O", "2a", 0.5892, 0, 0.9367], ["O", "2a", 0.7339, 0, 0.4481], ["Se", "2a", 0.3263, 0, 0.9927], ["S", "2a", -0.0029, 0, 0.4937]], "relaxed_in": "r²SCAN", "starting_structure": "a calculated one from the Open Quantum Materials Database"}, "values": {"sites": {"Ca1": {"Vzz_1e21_V_per_m2": -3.7, "asymmetry": 0.65, "isotope": "43Ca", "quadrupole_coupling_size_MHz": 3.65, "highest_NQR_line_MHz": 0.747}, "Ca2": {"Vzz_1e21_V_per_m2": -2.97, "asymmetry": 0.52, "isotope": "43Ca", "quadrupole_coupling_size_MHz": 2.93, "highest_NQR_line_MHz": 0.61}, "Mn1": {"Vzz_1e21_V_per_m2": -6.76, "asymmetry": 0.47, "Vzz_axis": "at 19° to its shortest bond (to O)", "isotope": "55Mn", "quadrupole_coupling_size_MHz": 53.9, "highest_NQR_line_MHz": 15.6}, "Mn2": {"Vzz_1e21_V_per_m2": -9.24, "asymmetry": 0.43, "Vzz_axis": "at 20° to its shortest bond (to O)", "isotope": "55Mn", "quadrupole_coupling_size_MHz": 73.8, "highest_NQR_line_MHz": 21.4}, "O1": {"Vzz_1e21_V_per_m2": 2.87, "asymmetry": 0.35, "isotope": "17O", "quadrupole_coupling_size_MHz": 1.78, "highest_NQR_line_MHz": 0.52}, "O2": {"Vzz_1e21_V_per_m2": -1.91, "asymmetry": 0.99, "isotope": "17O", "quadrupole_coupling_size_MHz": 1.18, "highest_NQR_line_MHz": 0.313}, "Se": {"Vzz_1e21_V_per_m2": -4.75, "asymmetry": 0.77}, "S": {"Vzz_1e21_V_per_m2": -1.9, "asymmetry": 0.3, "isotope": "33S", "quadrupole_coupling_size_MHz": 3.19, "highest_NQR_line_MHz": 1.62}}}, "ground_state": {"method": "r²SCAN", "program": "dft", "energy_above_hull_meV_per_atom": 0, "magnetic_order": "antiferromagnetic"}, "notes_on_the_results": {"notes": ["By Löwdin's projections, Mn1's d orbitals hold 5.35 electrons, and dxy + dx²−y² − (dxz + dyz)/2 − dz² is −0.03, with z along the axis of Vzz; Mn2's d orbitals hold 5.36 electrons, and dxy + dx²−y² − (dxz + dyz)/2 − dz² is −0.03, with z along the axis of Vzz. These counts move charge from anions to cations, so they compare only between sites with like neighbours, and to about 0.03 electron. A positive imbalance makes Vzz more positive, but uneven p orbitals, which aren't counted, often outweigh it.", "Where the asymmetry is near 1, Vzz's sign and axis say little.", "The remaining notes are on the crystal's structure and ground state.", "Without a U, the gap in r²SCAN of a compound with moments on an open d shell can be several times too narrow."]}, "run_times": {"this_property": ["r²SCAN single point with electric field gradients (16 atoms, 144 k-points, spin-polarised): 68 s on 16 vCPUs (AMD EPYC).", "r²SCAN single point (16 atoms, 144 k-points, spin-polarised): 95 s on 16 vCPUs (AMD EPYC).", "Together these used 43 vCPU-minutes."]}}